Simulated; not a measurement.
{"formula": "K2Sb2Se3S", "space_group": "P1", "property": "band gap", "method": {"name": "HSE06, without phonons or spin–orbit coupling, but for the values that name the coupling", "program": "dft", "known_error": "In our tests on 150 semiconductors to which it gave 1 to 4 eV, HSE06 missed the measured gap by 0.3 eV on average, and was up to about 1 eV too narrow in ionic ones."}, "notes": ["HSE06's band edges were sought on its k-mesh, at points where the ground state's bands lie at or near their edges, and where its own levels pointed to a narrower gap. So a place that symmetry doesn't fix is usually taken from those bands, and is only rough.", "The change that spin–orbit coupling makes to the gap is from HSE06 made self-consistent with it.", "In our tests on 16 gaps under 4 eV, HSE06 with the coupling was 0.2 eV narrower than measured on average, and it can be 1 eV narrower in an ionic crystal.", "Coordinates of k are in the reciprocal axes of the conventional cell."], "structure": {"cell": {"a": 6.388, "b": 6.49, "c": 7.116, "alpha": 112.49, "beta": 110.37, "gamma": 91.81}, "sites": [["K", "1a", 0, 0, 0], ["K", "1a", 0.2932, 0.7183, 0.5099], ["Sb", "1a", 0.5618, 0.4598, 0.0246], ["Sb", "1a", 0.7442, 0.2726, 0.511], ["Se", "1a", 0.3568, 0.238, 0.5483], ["Se", "1a", 0.5165, 0.0701, 0.0382], ["Se", "1a", 0.9479, 0.4959, 0.9896], ["S", "1a", 0.7802, 0.6346, 0.4853]], "relaxed_in": "r²SCAN+rVV10", "starting_structure": "a calculated one from the Open Quantum Materials Database"}, "values": {"band_gap_eV": 1.84, "gap_type": "indirect", "valence_top_at": "zone-boundary point k = (0.5, −0.5, 0)", "conduction_bottom_at": "near k = (−0.52, 0.46, 0.29)", "least_direct_gap_eV": 1.94, "least_direct_gap_at": "near k = (0.49, −0.51, 0.13)", "band_gap_with_spin_orbit_eV": 1.79, "least_direct_gap_with_spin_orbit_eV": 1.85}, "ground_state": {"method": "r²SCAN+rVV10", "program": "dft", "energy_above_hull_meV_per_atom": 6, "band_gap_eV": 1.42, "band_gap_with_spin_orbit_eV": 1.37, "magnetic_order": "none"}, "notes_on_the_results": {"notes": ["At their nearest, the two edges' k-points lie 0.28 Å⁻¹ apart."]}, "run_times": {"this_property": ["HSE06 single point with band energies, 2 runs (8 atoms): 22 s (3×3×3 k-mesh, bands at 3 k-points) and 42 s (72 k-points, bands at 10 k-points) on 16 vCPUs (Intel Xeon).", "HSE06+SOC single point with band energies (8 atoms, 3×3×3 k-mesh, bands at 3 k-points): 4.4 min on 16 vCPUs (Intel Xeon).", "Together these used 88 vCPU-minutes."]}}